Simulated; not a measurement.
{"formula": "HfNBr", "space_group": "R-3m", "property": "refractive index and optical absorption", "method": {"name": "r²SCAN+rVV10 by independent particles, moved to HSE06's gap, without excitons, local fields, phonons or spin–orbit coupling", "program": "dft", "known_error": "In our tests on 54 crystals with direct gaps over 1.2 eV, it missed the refractive index measured below the gap by 3% on average, while Abbe numbers were about a quarter too high, and absorption near the edge was often only half the measured."}, "notes": ["Local fields would lower the index and the absorption most for light polarised perpendicular to its layers. In our tests on four layered semiconductors, that index less the one within the layers was 0.2 to 0.6 too high, so a large birefringence may be half the real one, and a small one many times too small or of the wrong sign.", "The onsets share the error of HSE06's gap. In our tests on 150 semiconductors to which it gave 1 to 4 eV, HSE06 missed the measured gap by 0.3 eV on average, and was up to about 1 eV too narrow in ionic ones.", "Coordinates of k are in the reciprocal axes of the conventional cell.", "The remaining notes are on the crystal's structure and ground state.", "The gap in r²SCAN+rVV10 is typically 20 to 30% too narrow, by our tests."], "values": {"refractive_index_at_long_wavelengths": 2.33, "electronic_permittivity": 5.43, "refractive_index_at_589_nm": 2.41, "refractive_index_at_589_nm_by_polarisation": {"across c": 2.42, "along c": 2.38}, "birefringence_at_long_wavelengths": 0.033, "birefringence_at_589_nm": 0.043, "abbe_number": 25, "onset_of_direct_absorption_at_1_per_μm_eV": 4.2, "onset_above_band_gap_eV": 1.41, "onset_of_direct_absorption_at_10_per_μm_eV": 4.46, "direct_absorption_at_589_nm_per_μm": 0, "efficiency_of_an_ideal_solar_cell_0.5_μm_thick_by_direct_absorption_percent": 0.2}, "structure": {"cell": {"a": 3.603, "c": 29.341}, "sites": [["Hf", "6c", 0, 0, 0.2107], ["N", "6c", 0, 0, 0.1373], ["Br", "6c", 0, 0, 0.3887]], "relaxed_in": "r²SCAN+rVV10", "starting_structure": "a calculated one from the Materials Project"}, "ground_state": {"method": "r²SCAN+rVV10", "program": "dft", "energy_above_hull_meV_per_atom": 0, "magnetic_order": "none"}, "notes_on_the_results": {"notes": ["Every transition is moved up by 0.75 eV, which makes the least direct gap 3.49 eV, as in HSE06. The band gap in HSE06 is 2.79 eV, and without phonons nothing is absorbed between the two.", "The transition across r²SCAN+rVV10's least direct gap, at a point near k = (0.34, 0.33, 0.5), is weak: its Kane energy 2|p|²/m is 0.02 eV, as a mean over polarisations (0.00 across c and 0.05 along c). The first transition at that point whose mean Kane energy is 1 eV or more lies 1.98 eV higher.", "Direct absorption that is under 1 per μm, but can still matter in a thick piece, begins at the least direct gap of 3.49 eV.", "The polarisations' onsets lie close together: their spread, from where one reaches 1 per μm to where all do, is 0.04 eV.", "Up to 10 eV, the mean ε₂, smoothed, has peaks of 6.9 at 6.1 eV, 11 at 8.2 eV and 7.4 at 9.4 eV.", "Sunlight (AM1.5G) offers 3.2 mA/cm² above the band gap of 2.79 eV, of which a film 500 nm thick on a mirror, with no reflection at its front, absorbs 0.1 by direct transitions. With only the radiative loss of a perfect absorber with that gap, a film's efficiency would be 0.2%. With so indirect a gap a real film also absorbs with a phonon's help, as silicon does, and could be far more efficient."]}, "run_times": {"this_property": ["HSE06 single point with band energies (6 atoms, 100 k-points, bands at 2 k-points): 13 s on 16 vCPUs (AMD EPYC).", "r²SCAN+rVV10 single point with independent-particle optics, 2 runs (6 atoms, 169 k-points): 9 s (1 k-point for the optics, 22 empty bands) and 97 s (33 empty bands) on 4 vCPUs (AMD EPYC).", "Together these used 11 vCPU-minutes."]}}